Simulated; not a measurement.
{"formula": "NiCu5Au6", "space_group": "Immm", "property": "Bader charges", "method": {"name": "r²SCAN, with Bader's analysis of the density", "program": "our DFT code", "known_error": "In our tests on over 100 crystals, our DFT code's and VASP's mean charges of an element differed by 0.01 e in the median, and by about 0.3 e at most, in perchlorates, where our DFT code's match a calculation with all the electrons."}, "notes": ["A Bader charge is not an oxidation state: in a salt it's usually smaller, and in an alloy it also counts how the atoms share the space.", "Our own script averages the atoms' charges, and gives any maximum of the density on a bond between two like atoms of a non-metal or metalloid to those atoms.", "Electrons between the atoms, as in an electride, count as an atom's unless the density has a maximum there.", "The values leave out spin–orbit coupling."], "values": {"mean_charges_e": {"Ni": 0.29, "Cu": 0.36, "Au": -0.35}, "mean_basin_volumes_Å3": {"Ni": 11.0, "Cu": 10.9, "Au": 17.9}}, "structure": {"cell": {"a": 4.042, "b": 7.09, "c": 12.073}, "sites": [["Ni", "2a", 0, 0, 0], ["Cu", "2d", 0.5, 0, 0.5], ["Cu", "4i", 0, 0, 0.3344], ["Cu", "4j", 0.5, 0, 0.166], ["Au", "4h", 0, 0.2527, 0.5], ["Au", "8l", 0, 0.2487, 0.1662]], "relaxed_in": "r²SCAN", "starting_structure": "a calculated one from the Alexandria database"}, "ground_state": {"method": "r²SCAN", "program": "our DFT code", "energy_above_hull_meV_per_atom": 23, "magnetic_order": "none"}, "run_times": {"this_property": ["Our DFT code, r²SCAN single point with Bader charges (12 atoms, 480 k-points): 77 s on 4 vCPUs (Intel Xeon)."]}}